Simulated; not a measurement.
{"formula": "Zr2Si0.75Ni0.25", "space_group": "I4/mcm", "property": "random alloy", "of": {"alloy": "Zr2Si1-xNix", "x": 0.25}, "method": {"name": "r²SCAN on a special quasirandom cell of 60 atoms, at 0 K and without the entropy of mixing", "program": "The DFT code, and icet 4.0 for the arrangement", "known_error": "We have no test on such alloys, and in our tests on eight alloys of two metals, the mixing energy missed the measured or fitted one by 17 meV per atom on average, and by 48 in Cu–Au."}, "notes": ["The distances are means over each shared site's 10 nearest atoms.", "The formation energy is relative to ω-Zr (lower in r²SCAN than its usual form), ferromagnetic fcc Ni and diamond Si."], "structure": {"cell": {"a": 6.587, "c": 5.311}, "sites": [["Zr", "8h", 0.1585, 0.6585, 0], [{"Si": 0.75, "Ni": 0.25}, "4a", 0, 0, 0.25]], "relaxed_in": "r²SCAN", "starting_structure": "one between the relaxed Zr2Si and Zr2Ni, both begun in the structure of Zr2Si, which is a measured one from the Crystallography Open Database"}, "values": {"mixing_energy_meV_per_atom": 33.7, "interaction_parameter_eV_per_shared_site": 0.539, "formation_energy_eV_per_atom": -0.663, "density_g_per_cm3": 6.29, "volume_Å3_per_atom": 19.2, "volume_above_vegards_law_percent": 0.4, "mean_nearest_neighbour_distances_Å": {"Zr–Si": 2.82, "Zr–Ni": 2.8, "Si–Si": 2.69, "Si–Ni": 2.63, "Ni–Ni": 2.52}}, "ground_state": {"method": "r²SCAN", "program": "dft", "energy_above_hull_meV_per_atom": 34}, "notes_on_the_results": {"notes": ["The mixing energy takes the end members on the cell's own k-points, and would be 33.6 meV per atom with them on their usual meshes. In our tests on small cells of metals, the k-points left errors of up to 4 meV per atom in the mixing energy.", "Neither end member was found to have moments, and the cell was calculated without spin. Another cell, which was started with parallel spins on Ni, gave a mixing energy of 33.7 meV per atom, at x = 0.25.", "The structure is the supercell's average, in Zr2Si's symmetry, and the atoms lie up to 0.08 Å from its sites. A learned potential took the relaxation's first steps, and DFT finished it."]}, "run_times": {"this_property": ["r²SCAN single point, 6 runs (6 atoms): from 5 s (96 k-points, spin-polarised) to 32 s (1,000 k-points) on 4 vCPUs, summing to 1.8 min.", "r²SCAN relaxation (6 atoms, 7×7×7 k-mesh, 5 steps): 6 s on 4 vCPUs (AMD EPYC).", "r²SCAN relaxation (6 atoms, 768 k-points, 4 steps): 5 s on 16 vCPUs (AMD EPYC).", "r²SCAN single point with band energies (6 atoms, 360 k-points, bands at 216 k-points): 8 s on 4 vCPUs (Intel Xeon).", "The learned potential PET-OMat, first guess at the structure, which DFT may not use (6 atoms): 12 s on 4 vCPUs (AMD EPYC).", "r²SCAN single point, 18 runs: from 7 s (6 atoms, 7×7×7 k-mesh, light settings) to 48 s (6 atoms, 1,000 k-points) on 4 vCPUs (AMD EPYC), summing to 5.2 min.", "r²SCAN single point, 2 runs (60 atoms, 100 k-points): 3.5 to 4.8 min each on 16 vCPUs (AMD EPYC).", "r²SCAN relaxation (6 atoms, 7×7×7 k-mesh, 6 steps): 13 s on 4 vCPUs (AMD EPYC).", "r²SCAN relaxation, 3 runs (60 atoms, 48 k-points, 5 steps): from 4.0 min to 13 min (spin-polarised) on 16 vCPUs (AMD EPYC), summing to 29 min.", "r²SCAN single point with band energies (6 atoms, 8×8×8 k-mesh, bands at 216 k-points): 12 s on 4 vCPUs (AMD EPYC).", "The learned potential PET-OMat, relaxations of the shaken end members, with the choice of their supercell (60 atoms): 25 s on 4 vCPUs (AMD EPYC).", "icet and the learned potential PET-OMat, search for a special quasirandom structure, and its relaxation to start DFT from (60 atoms): 23 s on 4 vCPUs (AMD EPYC).", "Together these used 11 vCPU-hours.", "Its runs, timed or not, include those on its pure end members."]}}